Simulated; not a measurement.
{"formula": "HfCoRhZn", "space_group": "F-43m", "property": "plasma frequency and Fermi velocity", "method": {"name": "r²SCAN", "program": "The DFT code and BoltzTraP2 26.3.1", "known_error": "In our tests on 28 metals, its plasma frequencies missed the measured ones by 13% in the median and were mostly too high, most of all in the magnets Fe and FeSn, at 1.7 and 2.6 times the measured."}, "notes": ["BoltzTraP2 interpolated the bands from 1590 irreducible k-points. The sums over the Fermi surface are at 300 K, without spin–orbit coupling, averaged over magnetic domains. The plasma frequency is Drude's, unscreened. All electrons are taken to have one mean free path λ, which isn't calculated. Correlations that make electrons heavier are left out.", "These are the figures of the magnetic order that is given, and can change much with that order.", "The remaining notes are on the crystal's structure and ground state.", "r²SCAN puts the magnetic metals Cr, Fe and Co too low in energy beside many of their compounds, so one that has been made can seem unstable, most of all where that element is among its competing phases.", "r²SCAN can give a metal moments that are too large, or that the real one lacks, and can choose the wrong order."], "caution": "The crystal's structure or ground state is in some doubt; see the notes after the results.", "structure": {"cell": {"a": 6.13}, "sites": [["Hf", "4a", 0, 0, 0], ["Co", "4c", 0.25, 0.25, 0.25], ["Rh", "4d", 0.75, 0.75, 0.75], ["Zn", "4b", 0.5, 0.5, 0.5]], "relaxed_in": "r²SCAN", "starting_structure": "a calculated one from the Open Quantum Materials Database"}, "values": {"plasma_frequency_eV": 3.07, "rms_fermi_velocity_1e5_m_per_s": 4.23, "resistivity_times_mean_free_path_1e-16_ohm_m2": 24.2}, "ground_state": {"method": "r²SCAN", "program": "dft", "energy_above_hull_meV_per_atom": 40, "magnetic_order": "antiferromagnetic"}, "notes_on_the_results": {"notes": ["On their own k-mesh, these sums have 0.29 states per eV and atom at the Fermi level.", "The remaining notes are on the crystal's structure and ground state.", "In its magnetic order, a distortion strains the crystal by up to 0.8%, which is averaged out in the structure that is given."]}, "run_times": {"this_property": ["r²SCAN single point with band energies, 10 runs (16 atoms, 1,024 k-points, spin-polarised): from 73 s (bands at 46 k-points) to 3.5 min (bands at 398 k-points) on 16 vCPUs (AMD EPYC), summing to 26 min.", "BoltzTraP2, band interpolation and Boltzmann transport, 4 runs (16 atoms, 20 bands): from 6 s (100 irreducible k-points) to 20 s (1,590 irreducible k-points) on 4 vCPUs (AMD EPYC), summing to 40 s.", "Together these used 7.0 vCPU-hours."]}}